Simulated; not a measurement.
{"formula": "MgHgO2", "space_group": "R-3m", "property": "point defect", "of": {"defect": "interstitial H"}, "method": {"name": "DD-RSH-CAM supercell at one k-point, with the atoms held where r²SCAN left them after a search in PBEsol, and corrected for its size", "program": "VASP 6.6.1, with our DFT code for the band gap and the permittivities, and pydefect 0.10.1 for the correction", "known_error": "This sort of defect wasn't checked systematically, but donors' levels deeper than 0.1 eV were 0.4 eV from measured ones on average, and anion vacancies' 0.2 eV."}, "notes": ["Charges from +1 to −1 were calculated, in a supercell of 64 atoms whose images lie 9.5 Å apart. There, at one mean-value k-point, away from Γ, VASP relaxed ten defect structures with PBEsol, and then, with r²SCAN, the best at each charge that the defect held. A relaxation stops, often at its first step in the second functional, once it is predicted to gain under 4 meV more in the first or 8 meV in the second, and that gain is counted. One that runs out of steps may have up to 50 meV left. The size correction (after Kumagai and Oba) uses a static permittivity of 7.3 to 9.9 by axis.", "VASP then ran DD-RSH-CAM on four of the defect's structures and on the perfect cell, with the atoms held. Those are the states that were stable in r²SCAN or might become so, and the hybrid hasn't tested any other charge. The valence-band top is the perfect cell's highest level, moved by r²SCAN's step from its k-point to the true top, and the gap of 4.3 eV is DD-RSH-CAM's by our DFT code. These values leave out spin–orbit coupling, which narrows the ground state's gap by 0.13 eV. DD-RSH-CAM's share of exact exchange falls from 100% at short range to 21% at long range, which is the inverse of the crystal's electronic permittivity, and is half way between at 0.4 Å.", "Only its likeliest places were calculated, so a lower one may have been missed. Only the nearest neighbours are listed, so longer bonds may be left out.", "In our tests on nine oxides of Zn, Cd or main-group metals, DD-RSH-CAM's gap was always wider than the measured one, by 0.7 eV on average. So this gap may be too wide, and levels may lie nearer one edge or both than is given.", "The remaining notes are on the crystal's structure and ground state.", "The gap in r²SCAN is typically 20 to 30% too narrow, by our tests.", "With spin–orbit coupling a gap in r²SCAN is usually too narrow, so it needn't be nearer the real one than the gap without."], "values": {"host_band_gap_eV": 4.3, "stable_charges": [1, 0], "further_charges_may_be_stable": true, "transition_levels": [{"charges": "+1/0", "above_valence_band_eV": 3.47, "below_conduction_band_eV": 0.83}]}, "structure": {"cell": {"a": 3.199, "c": 18.042}, "sites": [["Mg", "3a", 0, 0, 0], ["Hg", "3b", 0, 0, 0.5], ["O", "6c", 0, 0, 0.3905]], "relaxed_in": "r²SCAN", "starting_structure": "a calculated one, made by putting other elements into a structure from the Materials Project or the Crystallography Open Database and relaxing it with the learned potential PET-OMat"}, "ground_state": {"method": "r²SCAN", "program": "our DFT code", "energy_above_hull_meV_per_atom": 0, "magnetic_order": "none"}, "notes_on_the_results": {"notes": ["As the Fermi level rises through the gap, the defect's charge goes from +1 to 0. (+1/0) lies 3.47 eV above the valence-band top and 0.83 eV below the conduction-band bottom. No negative state was found to be stable in the gap (but no starting structure put a second electron into the first one's distortion).", "Counting from the valence-band top, the study from r²SCAN's energies, in HSE06's gap of 3.2 eV, has (+1/0) at 2.30 eV. That puts (+1/0) 0.91 eV below HSE06's conduction-band bottom. That study's energy at a charge of 0 isn't plain r²SCAN's, whose self-interaction tends to spread a carrier. The trapped electron's energy is taken from its orbital, as calculated in the same structure without that carrier. Not all of that study's levels are settled.", "At a charge of +1, it has 1 O at 1.01 Å. At a charge of 0, with one unpaired electron and 74% of the atoms' spin on two O and one Hg, it has 1 O at 0.98 Å.", "With self-interaction taken out, the study in r²SCAN traps an electron 0.91 eV from the conduction-band bottom, at a charge of 0. Methods can differ by half an eV or more on such a carrier, even on one structure.", "In r²SCAN the lowest state at a charge of −1 came from the proton's own structure, and lies 0.57 eV below the best from the other starting structures. From +1 to that state the H stays bonded to O, and one Hg–O bond lengthens from 2.04 to 2.44 Å."]}, "run_times": {"this_property": ["Our DFT code, r²SCAN DFPT permittivity and Born charges with their ground state (4 atoms, 338 k-points, further k-points of its own for the field's response): 3 s on one H100 GPU.", "Our DFT code, RPA@r²SCAN dielectric matrix at one q-point with its ground state (4 atoms, 16 k-points, 478 empty bands, 150 eV screening cutoff): 4 s on 4 vCPUs (AMD EPYC).", "Our DFT code, DD-RSH-CAM single point (4 atoms, 196 k-points): 9 s on 16 vCPUs (Intel Xeon 6975P-C).", "Our DFT code, DD-RSH-CAM's screened stand-in single point with band energies (4 atoms, 196 k-points, bands at 3 k-points): 25 s on 16 vCPUs (Intel Xeon).", "Our DFT code, r²SCAN single point (4 atoms, 196 k-points): 3 s on 4 vCPUs (AMD EPYC 9R45).", "Our DFT code, HSE06 single point with band energies (4 atoms, 196 k-points, bands at 3 k-points): 15 s on 16 vCPUs (Intel Xeon).", "Our DFT code, r²SCAN single point with band energies (4 atoms, 432 k-points, bands at 4 k-points): 4 s on 4 vCPUs (Intel Xeon 6975P-C).", "Our DFT code, r²SCAN DFPT Γ-point phonons, permittivity and Born charges with their ground state (4 atoms, 338 k-points, further k-points of its own for the field's response): 25 s on 4 vCPUs (Intel Xeon 6975P-C).", "pydefect, finite-size charge corrections, 19 runs: 2 to 4 s each on 4 vCPUs (AMD EPYC), summing to 57 s.", "Its runs, timed or not, include those on the perfect crystal, and the semilocal search for the defect's structures."]}}